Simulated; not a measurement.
{"formula": "LiCo2O4", "space_group": "P2/m", "property": "band gap", "method": {"name": "HSE06, without phonons or spin–orbit coupling", "program": "dft", "known_error": "In our tests on 44 magnetic insulators of 3d metals, HSE06 missed the measured gap, mostly an edge of absorption, by 0.7 eV on average, and was usually too wide."}, "notes": ["Whether the gap is direct is judged in the zone of the magnetic cell, which is twice as large as the crystal's primitive cell and folds its bands.", "The remaining notes are on the crystal's structure and ground state.", "A real form can lie above another if it is made at high pressure or temperature. DFT can also misrank two forms, as r²SCAN puts rutile above anatase, and hcp Co above bcc.", "r²SCAN+U can choose the wrong magnetic order, or give one to a crystal that really has none."], "structure": {"cell": {"a": 4.829, "b": 2.809, "c": 5.091, "beta": 109.9}, "sites": [["Li", "1a", 0, 0, 0], ["Co", "1f", 0, 0.5, 0.5], ["Co", "1g", 0.5, 0, 0.5], ["O", "2m", 0.2321, 0, 0.7015], ["O", "2n", 0.2515, 0.5, 0.2922]], "relaxed_in": "r²SCAN+U (U = 2.3 eV on Co)", "starting_structure": "a calculated one from the Materials Project"}, "values": {"band_gap_eV": 2.4, "gap_type": "indirect", "least_direct_gap_eV": 2.47, "sizes_of_the_largest_moments_within_atomic_spheres_μB": {"Co": 1.02}}, "ground_state": {"method": "r²SCAN+U", "program": "dft", "energy_above_hull_meV_per_atom": 49, "band_gap_eV": 1.41, "magnetic_order": "antiferromagnetic"}, "notes_on_the_results": {"notes": ["The remaining notes are on the crystal's structure and ground state.", "Another structure of this formula, one from the Materials Project in space group I4_1/amd, lies 42 meV per atom below the crystal."]}, "run_times": {"this_property": ["HSE06 single point with band energies (14 atoms, 60 k-points, bands at 3 k-points, spin-polarised): 47 s on 16 vCPUs (AMD EPYC)."]}}